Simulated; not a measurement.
{"formula": "CsTeSe3", "space_group": "P2_1/c", "property": "point defect", "of": {"defect": "Te vacancy"}, "method": {"name": "r²SCAN+rVV10 supercell at one k-point, searched from several starting structures in PBEsol, corrected for its size, and set against HSE06's band edges", "program": "VASP 6.6.1, with our DFT code for the band edges and the permittivity, and pydefect 0.10.1 for the correction", "known_error": "Seven anion vacancies' levels were 0.6 eV from measured ones on average; formation energies were 0.5 eV off for Schottky and Frenkel pairs, nearly all in halides, and a like calculation of neutral oxygen vacancies was 0.8 eV off."}, "notes": ["Charges from +2 to −2 were calculated, in a supercell of 60 atoms whose images lie 10.1 Å apart. There, at one mean-value k-point, away from Γ, VASP relaxed 16 defect structures with PBEsol, and then, with r²SCAN+rVV10, the best at each charge that the defect held. A relaxation stops, often at its first step in the second functional, once it is predicted to gain under 4 meV more in the first or 8 meV in the second, and that gain is counted. One that runs out of steps may have up to 50 meV left. The size correction (after Kumagai and Oba) uses a static permittivity of 8 to 23 by axis.", "Only the nearest neighbours are listed, so longer bonds may be left out.", "The remaining notes are on the crystal's structure and ground state.", "Without spin–orbit coupling, a narrow gap in r²SCAN+rVV10 of a compound of Sb, Te, Hg or Tl can be too wide as well as too narrow."], "caution": "Some of these results are doubtful; see the notes after them.", "structure": {"cell": {"a": 7.44, "b": 6.756, "c": 13.426, "beta": 95.66}, "sites": [["Cs", "4e", 0.1384, 0.1104, 0.3568], ["Te", "4e", 0.3762, 0.5663, 0.6246], ["Se", "4e", 0.1151, 0.5975, 0.4678], ["Se", "4e", 0.3469, 0.0059, 0.7095], ["Se", "4e", 0.4528, 0.1982, 0.5798]], "relaxed_in": "r²SCAN+rVV10", "starting_structure": "a calculated one from the Materials Project"}, "values": {"host_band_gap_eV": 1.3, "stable_charges": [0, -2], "further_charges_may_be_stable": true, "transition_levels": [{"charges": "0/-2", "above_valence_band_eV": 0.59, "below_conduction_band_eV": 0.71}], "formation_energy_with_fermi_level_at_valence_band_top_eV": {"+2": 1.29, "+1": 0.94, "0": 0.6, "-2": 1.79}, "formation_energy_with_fermi_level_in_mid_gap_eV": 0.49, "growth_for_these_energies": {"favours_the_defect": "most", "chemical_potentials_from_elements_at_0_K_eV": {"Te": -0.2}, "in_equilibrium_with": ["solid Cs₂TeSe₄ (structure by analogy)", "solid CsSe₄ from the Materials Project"]}, "opposite_growth": {"chemical_potentials_from_elements_at_0_K_eV": {"Te": 0.0}, "in_equilibrium_with": ["elemental Te"], "adds_to_formation_energy_eV": 0.2}}, "ground_state": {"method": "r²SCAN+rVV10", "program": "our DFT code", "energy_above_hull_meV_per_atom": 0, "magnetic_order": "none"}, "notes_on_the_results": {"notes": ["From another starting structure this defect rearranged the whole cell, so a lower form exists, its energies are upper limits, and its levels may be wrong.", "Aligned by the mean electrostatic potential, HSE06's valence-band top lies 0.18 eV below r²SCAN+rVV10's, and its conduction-band bottom 0.24 eV above r²SCAN+rVV10's, whose gap is 0.89 eV with the supercell's settings. These values leave out spin–orbit coupling, which narrows the ground state's gap by 0.02 eV. Unless it is said below, a deep level stays put while those edges move, so its depth changes by that edge's shift.", "The level (0/−2) is where those two charges cross, but the charge −1 may be stable between them, since its hole might trap itself in so polar a crystal, and no distortion that would trap it was calculated. The charge of 0 may not be stable at all, since the state at a charge of −1 may lie lower. No positive state was found to be stable in the gap (though the crossing (+1/0) lies only 0.34 eV inside the valence band).", "At a charge of 0, one Se atom nearby moves 1.7 Å towards the site, and then has 2 Se at 2.40 Å. At a charge of −2, its 4 nearest Se (at first 2.63 to 3.20 Å away) move by up to 0.2 Å outwards.", "At a charge of +2 it or the atoms near it can rearrange, but the best such structure that was found misses being stable by 0.69 eV where it comes nearest: one Se atom nearby moves 1.5 Å towards the site, and then has 3 Se at 2.29 to 2.72 Å, while 2 other Se atoms move 0.8 to 1.0 Å towards the site.", "These further numbers aren't settled. A state at a charge of −1 isn't counted, since a carrier might trap itself more deeply. If it is counted, then by r²SCAN+rVV10's own states, at +2, +1, 0, −1 and −2, the metastable (−1/−2) lies 0.47 eV above the valence-band top.", "With the Fermi level less than 0.41 eV below the conduction-band bottom its energy is below zero, so it would form until it had pushed the Fermi level back.", "The remark that a lower form exists rests on runs at a charge of −4 and −6, beyond the charges that were calculated here. So a further charge may be stable, but that doesn't show a lower form at any of these."]}, "run_times": {"this_property": ["Our DFT code, r²SCAN single point (20 atoms, 18 k-points): 13 s on 4 vCPUs (Intel Xeon 6975P-C).", "Our DFT code, r²SCAN single point (20 atoms, 60 k-points): 12 s on 16 vCPUs (AMD EPYC).", "Our DFT code, r²SCAN single point with band energies, 4 runs (20 atoms): from 16 s (18 k-points, bands at 10 k-points) to 97 s (18 k-points, bands at 26 k-points) on 4 vCPUs, summing to 4.0 min.", "Our DFT code, HSE06 single point with band energies (20 atoms, 24 k-points, bands at 3 k-points): 6.1 min on 32 vCPUs (Intel Xeon).", "Our DFT code, r²SCAN DFPT Γ-point phonons, permittivity and Born charges with their ground state (20 atoms, 36 k-points, further k-points of its own for the field's response): 4.0 min on 16 vCPUs (AMD EPYC).", "pydefect, finite-size charge corrections, 17 runs: 2 to 4 s each on 4 vCPUs, summing to 42 s.", "Its runs, timed or not, include those on the perfect crystal, and any on an element, but not those behind its hull of competing phases."]}}